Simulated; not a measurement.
{"formula": "Hf4Ir7Ge6", "space_group": "Im-3m", "property": "electric field gradients and quadrupole couplings", "method": {"name": "r²SCAN", "program": "dft", "known_error": "These runs use's own PAW data, which differ from the ground state's."}, "notes": ["The gradients are for atoms at rest. Vzz is the tensor's principal value of largest size. A coupling is the size of eQVzz/h, for the isotope's tabulated quadrupole moment Q (Stone, IAEA, INDC(NDS)-0833, 2021). A site's number counts its element's sites in the structure's order.", "Spin–orbit coupling is left out, which can move the gradients at and beside Hf and Ir. In our tests it moved some heavy elements' by next to nothing, and Bi's in Bi₂Se₃ by over half."], "caution": "Some of these results are doubtful; see the notes after them.", "structure": {"cell": {"a": 8.154}, "sites": [["Hf", "8c", 0.25, 0.25, 0.25], ["Ir", "2a", 0, 0, 0], ["Ir", "12d", 0.25, 0, 0.5], ["Ge", "12e", 0.3137, 0, 0]], "relaxed_in": "r²SCAN", "starting_structure": "a calculated one from the Alexandria database"}, "values": {"sites": {"Hf": {"Vzz_1e21_V_per_m2": 48.9, "asymmetry": 0.0, "isotope": "177Hf", "quadrupole_coupling_size_MHz": 3986, "highest_NQR_line_MHz": 854}, "Ir1": {"Vzz_1e21_V_per_m2": 0.0}, "Ir2": {"Vzz_1e21_V_per_m2": 5.3, "asymmetry": 0.0, "Vzz_axis": "along ⟨100⟩", "isotope": "191Ir", "quadrupole_coupling_size_MHz": 104, "highest_NQR_line_MHz": 52.2}, "Ge": {"Vzz_1e21_V_per_m2": 1.04, "asymmetry": 0.0, "isotope": "73Ge", "quadrupole_coupling_size_MHz": 4.91, "highest_NQR_line_MHz": 0.818}}}, "ground_state": {"method": "r²SCAN", "program": "dft", "energy_above_hull_meV_per_atom": 0, "magnetic_order": "none"}, "notes_on_the_results": {"notes": ["By Löwdin's projections in the DFT code, Ir2's d orbitals hold 8.03 electrons, and dxy + dx²−y² − (dxz + dyz)/2 − dz² is +0.01, with z along the axis of Vzz. These counts move charge from anions to cations, so they compare only between sites with like neighbours, and to about 0.03 electron. A positive imbalance makes Vzz more positive, but uneven p orbitals, which aren't counted, often outweigh it.", "The gradient at Ir2 is less sure than the known error says.", "At Hf and Ge, a coarser mesh of k-points may change the gradient by up to a quarter, or by 0.04 × 10²¹ V/m² where it is small."]}, "run_times": {"this_property": ["r²SCAN single point with electric field gradients (17 atoms, 9×9×9 k-mesh): 24 s on 4 vCPUs (Intel Xeon).", "r²SCAN single point with electric field gradients on a coarser k-mesh as a check (17 atoms, 7×7×7 k-mesh): 40 s on 4 vCPUs (Intel Xeon).", "r²SCAN single point (17 atoms, 7×7×7 k-mesh): 22 s on 4 vCPUs (AMD EPYC).", "Together these used 5.7 vCPU-minutes."]}}